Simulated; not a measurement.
{"fragment": "Me-amd", "formula": "C4H9N2", "abbreviations": {"Me-amd": "N,N'-dimethylacetamidinate, C4H9N2"}, "face": "NiAl(110)", "about": "Part of a network of reactions for the thermal atomic layer deposition of NiAl on itself. The slab was cut from the crystal at rev-vdW-DF2's lattice (a = 2.881 Å), and is 6.2 Å thick, with its lowest 50% of atoms held and Al and Ni outermost. In rev-vdW-DF2 it had the lowest surface energy of 8 endings of 5 low-index faces that aren't polar, each in its smallest cell, at chemical potentials midway between those of the film's equilibria with its two neighbouring solids. In rev-vdW-DF2's tests of this slab with Cl, CO and an adatom, a finer k-mesh than the energies' moved an energy of adsorption by up to 0.02 eV (1.2%), a wider cell (where the site was the same) by 0.01 eV (1.1%), and more held layers by 0.04 eV (2.9%), where the percentages are of those energies' mean size.", "method": "Plane-wave PAW DFT. rev-vdW-DF2 made the structures and vibrations, from starts that learned potentials proposed, and r²SCAN+rVV10, optB88-vdW and RPBE are single points on those structures. optB88-vdW is close kin to rev-vdW-DF2, so their agreement shows little, and RPBE has no dispersion, so it binds large fragments too weakly. A star marks what is adsorbed. Each fragment is alone in its cell on a clean face, where a film that grows is crowded and rough. Energies are electronic, with no zero-point energy unless they say so. The slab is Al32Ni32, with its lowest 32 atoms held, in a cell of 0.94 nm² by 25 Å, with a dipole correction. Its k-mesh is 2×2 shifted for structures and 3×3 for energies, which are extrapolated from a Gaussian smearing of 0.2 eV. Each energy had a search for lower electronic states. rev-vdW-DF2's also tested for a magnet, and the other methods have spin only where it found one. Free molecules and solids were relaxed in rev-vdW-DF2 too, in cells and meshes of their own, and each method has one cutoff for them and the slab. Atoms count as bonded within 1.22 times the sum of their covalent radii plus 0.1 Å, and hollows of different stacking aren't told apart. Wavenumbers are with the slab held still, so by the reduced mass the stretch of a bond to one of its atoms is too low, by up to about half where that atom is much the lighter.", "search": "The learned potential PET-MAD relaxed 112 starts, which were made by docking it at random sites. It then tried 96 changes to the lowest. Another learned potential relaxed 144 more starts. DFT relaxed 5 of the proposed structures.", "known_errors": ["Against 9 binding energies of H, O and small molecules on Ru, Rh and Ir, derived from measurements, the mean absolute error was 0.33 eV (29% of the mean size) in rev-vdW-DF2, 0.49 (43%) in r²SCAN+rVV10, 0.33 (29%) in optB88-vdW and 0.29 (25%) in RPBE. In rev-vdW-DF2, all of them were too strong. RPBE's error is mostly that of NH₃ and two alkanes, which it binds too weakly or not at all. In rev-vdW-DF2, 7 differences between them of over 0.2 eV (0.61 on average) were 25% off, and 100% had the right sign. So rev-vdW-DF2 missed our pass mark (0.2 eV and 25%, with differences under 50% off and 85% right in sign). Trends between faces are barely tested. No measured case had a halogen, a precursor or a large ligand, or was on Mo or a compound.", "A random 75 early fragments were searched again, about three times as hard and from another seed. In rev-vdW-DF2 that found a state over 0.1 eV lower (3% of a mean formation energy) in 6 of them, by at most 0.8 eV. The larger ones among them had had about 50 to 65 starts on PET-MAD, where later ones have 112."], "formation_energy_eV": {"reaction": "4 CH4(g) + 2 NH3(g) → Me-amd* + 6.5 H2(g)", "rev-vdW-DF2": 3.18, "r²SCAN+rVV10": 3.71, "optB88-vdW": 2.98, "RPBE": 5.06, "range": "2.08 eV, 56% of their mean size (0.73 eV without RPBE)", "signs": "agree"}, "in_rev-vdW-DF2": {"bonded": "N to 1 Al (×2)", "bonds_to_the_slab_Å": {"N5–Al(s)": [1.97], "N11–Al(s)": [1.97]}, "own_bonds_Å": {"C1–N5": 1.46, "N5–C6": 1.34, "C6–C7": 1.51, "C6–N11": 1.34, "N11–C12": 1.47}, "bader_charge_e": -0.9, "bader_charges_e": {"C1": 0.32, "N5": -1.34, "C6": 1.03, "C7": 0.01, "N11": -1.35, "C12": 0.31}, "work_function_eV": {"clean": 4.89, "with_it": 3.58}, "largest_move_of_a_slab_atom_Å": 0.23, "poses_and_their_eV_above_it_on_the_structures_mesh": [["N to 1 Al (×2)", 0.0], ["N to 1 Al and 1 Ni (×2); C to 1 Ni", 0.22]], "structure_Å": "C1 0.00 0.00 2.91; H2 -0.92 0.32 3.43; H3 0.27 0.81 2.22; H4 0.81 -0.10 3.65; N5 -0.19 -1.23 2.14; C6 -0.60 -2.32 2.80; C7 -0.68 -2.27 4.30; H8 0.32 -2.15 4.74; H9 -1.27 -1.40 4.62; H10 -1.14 -3.17 4.73; N11 -0.95 -3.43 2.13; C12 -1.12 -4.68 2.89; H13 -2.08 -4.72 3.42; H14 -1.10 -5.52 2.18; H15 -0.29 -4.84 3.60; Al(s) 0.26 -1.15 0.23; Al(s) -1.36 -3.51 0.22"}, "run_times": ["a search for a fragment's poses with the learned potential PET-MAD (79 atoms): 677 s on 16 vCPUs (AMD EPYC).", "relaxations with a learned potential, and not DFT (79 atoms): 34 s on one shared H100.", "rev-vdW-DF2 relaxation of a slab, 6 runs (64 to 79 atoms): 23 to 445 s each on 16 vCPUs (AMD EPYC, Intel Xeon).", "rev-vdW-DF2 single point on a slab, with a search for lower electronic states, 3 runs (64 to 79 atoms): 12 to 274 s each on 16 vCPUs (AMD EPYC).", "r²SCAN+rVV10 single point on a slab, with a search for lower electronic states, 2 runs (64 to 79 atoms): 68 to 167 s each on 16 vCPUs (AMD EPYC).", "optB88-vdW single point on a slab, with a search for lower electronic states, 2 runs (64 to 79 atoms): 25 to 47 s each on 16 vCPUs (AMD EPYC).", "RPBE single point on a slab, with a search for lower electronic states, 2 runs (64 to 79 atoms): 17 to 51 s each on 16 vCPUs (AMD EPYC).", "rev-vdW-DF2 force constants of an adsorbate by finite differences in the DFT code, 3 runs (79 atoms): 376 to 454 s each on 16 vCPUs (AMD EPYC, Intel Xeon)."]}